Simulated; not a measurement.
{"series": "B on N's site in different crystals, at a charge of +4, as a scatterer of heat", "what_changes": "the host, in order of its own conductivity", "about": "These values are gathered from the members' own records, and the series may have further members that aren't given here. A pair of members is compared in the methods that have both. The methods disagree on it if two put it in opposite orders, each by more than any stated margin, and it's otherwise too close to tell if one is within that margin. Signs are counted likewise. A percentage is null where the mean size is within the margin. Agreement between methods doesn't show that they're right.", "quantities": [{"quantity": "the thermal resistivity that 1e20 defects per cm³ add at 300 K, in m K/kW", "methods_and_checks": ["Each value is from VASP's force constants in that method, our T-matrix for one defect, and phono3py's Boltzmann equation, with our own sum over the three lowest branches. HSE06 and PBEsol take part of their force constants from r²SCAN, so the three aren't independent. Scattering by free carriers is left out, and for dopants that give them the measured added resistivity is typically four times r²SCAN's. For other impurities r²SCAN's is typically off by a factor of 1.6, either way. Both missed our pass mark of 1.5. Defects nearly always lower the conductivity, so the tally of signs says little here."], "members": [{"member": "GaN", "note": "It's rough in r²SCAN and HSE06, for a reason that its own record gives. In r²SCAN the guest has moved 3.0 Å off the site of the N that it replaces, so it isn't a plain substitution, and is more like an interstitial beside a vacancy.", "r²SCAN": 15.5, "HSE06": 14.3}, {"member": "AlN", "note": "In r²SCAN the guest has moved 1.9 Å off the site of the N that it replaces, so it isn't a plain substitution, and is more like an interstitial beside a vacancy.", "r²SCAN": 6.47, "HSE06": 6.26, "PBEsol": 7.35}], "agreement": {"all methods": {"on_each_member's_sign": {"agree": 2, "disagree": 0}, "on_each_pair's_order": {"agree": 1, "disagree": 0}}, "HSE06 against r²SCAN": {"on_each_member's_sign": {"agree": 2, "disagree": 0}, "on_each_pair's_order": {"agree": 1, "disagree": 0}, "mean_difference": -0.705, "mean_absolute_difference_as_percent_of_the_mean_size": 6.4, "mean_absolute_difference_in_changes_between_members_as_percent_of_their_mean_size": 11.0}}}, {"quantity": "the fall in the conductivity, as a mean over directions, at 300 K with 1e20 defects per cm³, in per cent", "methods_and_checks": ["Each value is from VASP's force constants in that method, our T-matrix for one defect, and phono3py's Boltzmann equation, with our own sum over the three lowest branches. HSE06 and PBEsol take part of their force constants from r²SCAN, so the three aren't independent. Scattering by free carriers is left out, and for dopants that give them the measured added resistivity is typically four times r²SCAN's. For other impurities r²SCAN's is typically off by a factor of 1.6, either way. Both missed our pass mark of 1.5. Defects nearly always lower the conductivity, so the tally of signs says little here."], "members": [{"member": "GaN", "note": "It's rough in r²SCAN and HSE06, for a reason that its own record gives. In r²SCAN the guest has moved 3.0 Å off the site of the N that it replaces, so it isn't a plain substitution, and is more like an interstitial beside a vacancy.", "r²SCAN": 78.6, "HSE06": 77.0}, {"member": "AlN", "note": "In r²SCAN the guest has moved 1.9 Å off the site of the N that it replaces, so it isn't a plain substitution, and is more like an interstitial beside a vacancy.", "r²SCAN": 68.7, "HSE06": 67.7, "PBEsol": 69.4}], "agreement": {"margin": 1.0, "all methods": {"on_each_member's_sign": {"agree": 2, "disagree": 0}, "on_each_pair's_order": {"agree": 1, "disagree": 0}}, "HSE06 against r²SCAN": {"on_each_member's_sign": {"agree": 2, "disagree": 0}, "on_each_pair's_order": {"agree": 1, "disagree": 0}, "mean_difference": -1.3, "mean_absolute_difference_as_percent_of_the_mean_size": 1.8, "mean_absolute_difference_in_changes_between_members_as_percent_of_their_mean_size": 6.1}}}, {"quantity": "the guest's mean stiffness against being moved alone, as a change in per cent from that of the atom that it replaces", "methods_and_checks": ["Each value is from VASP's force constants in that method, our T-matrix for one defect, and phono3py's Boltzmann equation, with our own sum over the three lowest branches. HSE06 and PBEsol take part of their force constants from r²SCAN, so the three aren't independent. Scattering by free carriers is left out, and for dopants that give them the measured added resistivity is typically four times r²SCAN's. For other impurities r²SCAN's is typically off by a factor of 1.6, either way. Both missed our pass mark of 1.5."], "members": [{"member": "GaN", "note": "It's rough in r²SCAN and HSE06, for a reason that its own record gives. In r²SCAN the guest has moved 3.0 Å off the site of the N that it replaces, so it isn't a plain substitution, and is more like an interstitial beside a vacancy.", "r²SCAN": 40.0, "HSE06": 47.0}, {"member": "AlN", "note": "In r²SCAN the guest has moved 1.9 Å off the site of the N that it replaces, so it isn't a plain substitution, and is more like an interstitial beside a vacancy.", "r²SCAN": -1.0, "HSE06": 4.0, "PBEsol": 1.0}], "agreement": {"margin": 2.0, "all methods": {"on_each_member's_sign": {"agree": 1, "disagree": 0, "too_close_to_tell": 1}, "on_each_pair's_order": {"agree": 1, "disagree": 0}}, "HSE06 against r²SCAN": {"on_each_member's_sign": {"agree": 1, "disagree": 0, "too_close_to_tell": 1}, "on_each_pair's_order": {"agree": 1, "disagree": 0}, "mean_difference": 6.0, "mean_absolute_difference_as_percent_of_the_mean_size": 29.3, "mean_absolute_difference_in_changes_between_members_as_percent_of_their_mean_size": 4.9}}}]}